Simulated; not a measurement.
{"formula": "La3CeO6", "space_group": "R-3", "property": "magnetic ground state among collinear orders", "method": {"name": "r²SCAN+U (U = 1 eV on Ce)", "program": "dft", "known_error": "On oxides and halides of Ce and uranium we have tested it on only two measured magnets, which are too few to give its error."}, "notes": ["The moments are spins alone, and a site's is that within a sphere whose radius is about 0.4 of its atom's shortest bond.", "A label such as Ce1 counts that element's sites, in the structure's order.", "The electrons with a U may settle in several states, and this is the lowest that a search found in this cell. The moment on Ce is the spin alone, without the orbital moment, which opposes the spin and is usually larger.", "In our tests on UO₂, CeO₂ and CeF₃, the gap in r²SCAN+U was about 1 to 3 eV too narrow (against the measured gaps in Chen and Kaltsoyannis, J. Phys. Chem. C 126, 11426, 2022; Lukens et al., Chemical Science, 2023; and Itoh et al., Journal of Luminescence, 2009)."], "caution": "Some of these results are doubtful; see the notes after them.", "structure": {"cell": {"a": 10.258, "c": 12.032}, "sites": [["La", "18f", 0.0369, 0.2653, 0.2112], ["Ce", "3a", 0, 0, 0], ["Ce", "3b", 0, 0, 0.5], ["O", "18f", 0.0279, 0.1867, 0.8703], ["O", "18f", 0.0293, 0.2195, 0.4052]], "relaxed_in": "r²SCAN+U (U = 1 eV on Ce)", "starting_structure": "a calculated one from the Alexandria database"}, "values": {"magnetic_order": "ferromagnetic", "kind_of_order_is_decided_in_this_method": false, "net_moment_μB_per_formula_unit": 1.0, "magnetisation_T": 0.064, "site_moments_μB": {"Ce1": 0.92, "Ce2": 0.93}, "list_of_orders": [{"order": "parallel spins", "energy_meV_per_magnetic_atom": 0}, {"order": "spins opposed in none of the Ce1–Ce2 pairs at 6.02 Å, 2/3 at 6.25 Å and 2/3 of the Ce1–Ce1 pairs at 7.15 Å", "energy_meV_per_magnetic_atom": 0.0}, {"order": "spins opposed in half of the Ce1–Ce2 pairs at 6.02 Å, half at 6.25 Å and 1/3 of the Ce1–Ce1 pairs at 7.15 Å", "energy_meV_per_magnetic_atom": 0.1}, {"order": "spins opposed in all of the Ce1–Ce2 pairs at 6.02 Å, all at 6.25 Å and none of the Ce1–Ce1 pairs at 7.15 Å", "energy_meV_per_magnetic_atom": 0.1}]}, "ground_state": {"method": "r²SCAN+U", "program": "dft", "energy_above_hull_meV_per_atom": 17}, "notes_on_the_results": {"notes": ["By their coarse meshes of k-points, the list's energies can be several meV off.", "The lowest orders that were compared lie within 1 meV per magnetic atom of each other, so in this method the crystal would order only below about 10 K, if at all, unless other pairs of spins couple more strongly.", "Another structure of this formula, one built by analogy in space group P1, lies 16 meV per atom below the crystal.", "The magnetic order is undecided, since the lowest states are too close to rank with confidence. One of them has opposed spins and no net moment, and the values are for another.", "This is the lowest state found from eight collinear starts. The list's distances and energies, per Ce, are from rougher runs with fewer k-points, on the structure relaxed from parallel spins. With the full k-points, and relaxed only where that promised a gain, the best other state lies within 0.1 meV per Ce of it. The list leaves out further states, from +0.1 up."]}}